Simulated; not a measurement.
{"formula": "MnGa2I2Br6", "space_group": "C2/m", "property": "magnetic ordering temperature, exchange couplings and magnons", "method": {"name": "r²SCAN+U+rVV10 (U = 1.7 eV on Mn) fit to collinear orders' energies, with a classical Monte Carlo", "program": "The DFT code and UppASD 6.0.2", "known_error": "On oxides and fluorides with a U it was mostly too low, and came within a quarter of the measured ordering temperature for 7 of 9 in our first test but only 1 of 11 in a second, where it gave 0.1 to 2 times the measured one, and it was far too high for a ferromagnetic iodide."}, "notes": ["The couplings are from the energies of collinear orders, with the relaxed crystal held. 10 runs were made, in cells of up to 22 atoms. The k-meshes have 18 points.", "The magnons are from linear spin-wave theory without anisotropy.", "The Curie–Weiss temperature is much rougher than an ordering temperature, and can have the wrong sign where couplings compete.", "A coupling's neighbours are the number of such pairs that an atom of its first site has, on average.", "With the same couplings, quantum spins S would have mean-field and Curie–Weiss temperatures (S + 1)/S times as large as these classical ones.", "With a U the couplings and magnons may still be too strong. Classical spins order too low, which can hide that in the temperature.", "The values leave out spin–orbit coupling.", "The remaining notes are on the crystal's structure and ground state.", "In our tests on five chlorides and bromides, the gap in r²SCAN with a U was up to 1.5 eV too narrow.", "With spin–orbit coupling a gap in r²SCAN+U+rVV10 is usually too narrow, so it needn't be nearer the real one than the gap without.", "r²SCAN+U+rVV10 can choose the wrong magnetic order, or give one to a crystal that really has none."], "caution": "The crystal's structure or ground state is in some doubt; see the notes after the results.", "values": {"neel_temperature_K": 2.3, "mean_field_temperature_K": 3.2, "curie_weiss_temperature_K": -3.4, "model_keeps_the_order": true, "magnon_bandwidth_meV": 0.34, "fastest_magnon_speed_km_per_s": 0.29, "slowest_magnon_speed_km_per_s": 0.16, "mean_spins_with_what_they_induce_μB": {"Mn": 5.0}, "chief_couplings": [{"pair": "Mn–Mn", "distance_Å": 6.59, "neighbours": 2, "spins": "opposed", "J_meV": -0.14}, {"pair": "Mn–Mn", "distance_Å": 7.99, "neighbours": 4, "spins": "opposed", "J_meV": -0.14}, {"pair": "Mn–Mn", "distance_Å": 8.18, "neighbours": 2, "spins": "parallel", "J_meV": -0.01}]}, "structure": {"cell": {"a": 13.739, "b": 8.178, "c": 6.585, "beta": 90.9}, "sites": [["Mn", "2a", 0, 0, 0], ["Ga", "4i", 0.1732, 0, 0.6222], ["I", "4i", 0.1833, 0, 0.2381], ["Br", "4i", 0.3305, 0, 0.746], ["Br", "8j", 0.0801, 0.2223, 0.7526]], "relaxed_in": "r²SCAN+U+rVV10 (U = 1.7 eV on Mn)", "starting_structure": "a calculated one from the Open Quantum Materials Database"}, "ground_state": {"method": "r²SCAN+U+rVV10", "program": "dft", "energy_above_hull_meV_per_atom": 15, "magnetic_order": "antiferromagnetic"}, "notes_on_the_results": {"notes": ["They are fitted to E = −Σ J e·e over pairs of unit vectors, so a positive J favours parallel spins. There are 3 couplings, out to 8.2 Å, which take in those of longer bonds. The fit misses the energies by 0.01 meV per spin, where those energies span 0.86 meV per spin.", "All of one atom's couplings add up to: Mn +0.83 meV. In such a sum each counts as positive where it favours this order. In the model, parallel spins lie 0.85 meV per spin above this order, with the structure held.", "In the model this order is stable against every small turn, so no spiral, canting or other order lies lower.", "The remaining notes are on the crystal's structure and ground state.", "The crystal's relaxation moved far from the starting structure."]}, "run_times": {"this_property": ["r²SCAN+U+rVV10 single point, 10 runs (22 atoms, 18 k-points, spin-polarised): 10 to 24 s each on 16 vCPUs (Intel Xeon), summing to 3.2 min.", "UppASD, classical Heisenberg Monte Carlo temperature scan with the model's ground state and spin waves (2 spins and 8 couplings per cell, supercells of some thousands of spins): 23 s on 16 vCPUs (AMD EPYC).", "Together these used 57 vCPU-minutes."]}}